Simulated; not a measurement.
{"formula": "Ni3PtSi2", "space_group": "P4mm", "property": "electric field gradients and quadrupole couplings", "method": {"name": "r²SCAN", "program": "our DFT code", "known_error": "These runs use's own PAW data, which differ from the ground state's."}, "notes": ["The gradients are for atoms at rest. Vzz is the tensor's principal value of largest size. A coupling is the size of eQVzz/h, for the isotope's tabulated quadrupole moment Q (Stone, IAEA, INDC(NDS)-0833, 2021). A site's number counts its element's sites in the structure's order.", "Spin–orbit coupling is left out, which can move the gradients at and beside Pt. In our tests it moved some heavy elements' by next to nothing, and Bi's in Bi₂Se₃ by over half.", "We haven't compared a gradient at Pt with measurement, so the known error doesn't cover it."], "caution": "Some of these results are doubtful; see the notes after them.", "structure": {"cell": {"a": 3.483, "c": 5.94}, "sites": [["Ni", "1a", 0, 0, 0], ["Ni", "2c", 0.5, 0, 0.3572], ["Pt", "1b", 0.5, 0.5, 0.7273], ["Si", "1a", 0, 0, 0.6158], ["Si", "1b", 0.5, 0.5, 0.1147]], "relaxed_in": "r²SCAN", "starting_structure": "a calculated one from the Open Quantum Materials Database"}, "values": {"sites": {"Ni1": {"Vzz_1e21_V_per_m2": -0.49, "asymmetry": 0.0, "isotope": "61Ni", "quadrupole_coupling_size_MHz": 1.92, "highest_NQR_line_MHz": 0.959}, "Ni2": {"Vzz_1e21_V_per_m2": 2.01, "asymmetry": 0.02, "isotope": "61Ni", "quadrupole_coupling_size_MHz": 7.85, "highest_NQR_line_MHz": 3.93}, "Pt": {"Vzz_1e21_V_per_m2": -12.9, "asymmetry": 0.0, "Vzz_axis": "along c (towards a neighbouring Si)"}, "Si1": {"Vzz_1e21_V_per_m2": -1.81, "asymmetry": 0.0}, "Si2": {"Vzz_1e21_V_per_m2": -2.64, "asymmetry": 0.0}}}, "ground_state": {"method": "r²SCAN", "program": "our DFT code", "energy_above_hull_meV_per_atom": 30, "magnetic_order": "none"}, "notes_on_the_results": {"notes": ["By Löwdin's projections in our DFT code, Pt's d orbitals hold 9.01 electrons, and dxy + dx²−y² − (dxz + dyz)/2 − dz² is +0.04, with z along the axis of Vzz. These counts move charge from anions to cations, so they compare only between sites with like neighbours, and to about 0.03 electron. A positive imbalance makes Vzz more positive, but uneven p orbitals, which aren't counted, often outweigh it.", "The gradient at Pt is what is left of large parts that cancel.", "The gradient at Ni1 and Ni2 is less sure than the known error says. In our repeats of gradients over 0.3 × 10²¹ V/m² that passed our other checks, our DFT code's and VASP's sizes differed by over a quarter at 17 of 48 sites of Ni, against 4% of the sites of most other elements.", "At Ni1, Ni2, Si1 and Si2, a coarser mesh of k-points may change the gradient by up to a quarter, or by 0.04 × 10²¹ V/m² where it is small."]}, "run_times": {"this_property": ["Our DFT code, r²SCAN single point with electric field gradients (6 atoms, 5,488 k-points): 43 s on 4 vCPUs (Intel Xeon).", "Our DFT code, r²SCAN single point with electric field gradients on a coarser k-mesh as a check (6 atoms, 2,592 k-points): 28 s on 4 vCPUs (Intel Xeon).", "Our DFT code, r²SCAN single point (6 atoms, 1,210 k-points): 16 s on 4 vCPUs (AMD EPYC).", "Together these used 5.8 vCPU-minutes."]}}